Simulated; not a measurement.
{"formula": "Ag2CrF7", "space_group": "C2/c", "property": "relaxed structure and formation energy", "method": {"name": "r²SCAN+U (U = 1 eV on Cr)", "program": "dft", "known_error": "On oxides and halides with a U in our tests, it missed measured formation enthalpies by 0.03 eV per atom and volumes by 1% on average. Its competing phases and elements may have used any of our builds. Put on one zero, their energies agreed within 0.13 meV per atom in nine of ten, but about one magnetic run in fifty ended in another state."}, "notes": ["DFT took every step of the relaxation. No distortion of lower symmetry was looked for, except any that an order of spins or orbitals brings, so the crystal may be unstable against one.", "The hull is built from a list of measured and predicted phases of these elements, in the same method. Most of those were relaxed by a learned potential and then loosely by DFT, which in a few left the potential's cell as it was.", "The energies of the metals with a U, and of O₂, F₂ and Cl₂, each have a shift that is fitted to measured formation enthalpies.", "In our tests on fluorides of Cr and Co, the method favoured the metal's higher valence by about 0.2 eV per metal atom, which bears on the energy above the hull.", "A label such as F1 counts that element's sites, in the structure's order.", "The formation energy is relative to fcc Ag, Cr's fitted energy and F₂'s fitted energy.", "Our list of phases has no other structure of this formula, so none was compared.", "r²SCAN+U can choose the wrong magnetic order, or give one to a crystal that really has none."], "caution": "Some of these results are doubtful; see the notes after them.", "values": {"formation_energy_eV_per_atom": -1.924, "energy_above_hull_meV_per_atom": 100, "band_gap_eV": 0.22, "gap_is_direct": false, "least_direct_gap_eV": 0.25, "density_g_per_cm3": 5.39, "volume_Å3_per_atom": 12.35, "magnetic_order": "ferrimagnetic", "kind_of_order_is_decided_in_this_method": true, "net_moment_μB_per_formula_unit": 1.0, "dimensions_of_bonding": 3, "is_polar": false, "nearest_neighbours_Å": {"Cr–F": 1.86, "Ag–F": 2.18}, "neighbours": {"Ag": "7 F at 2.18 to 2.60 Å [1 more F at 2.97 Å]", "Cr": "7 F at 1.86 to 2.09 Å", "F1": "1 Cr at 2.09 Å and 2 Ag at 2.18 Å", "F2": "1 Cr at 1.90 Å and 2 Ag at 2.20 and 2.46 Å", "F3": "1 Cr at 1.89 Å and 2 Ag at 2.36 and 2.60 Å", "F4": "1 Cr at 1.86 Å and 2 Ag at 2.40 and 2.45 Å"}, "shortest_distances_of_other_pairs_Å": {"Ag–Cr": 3.45, "Ag–Ag": 3.61}, "lowest_mixture_of_other_formulas": [{"formula": "AgF2", "space_group": "Pbca", "share_of_atoms": 0.6, "formation_energy_eV_per_atom": -1.342, "structure_is_from": "the Materials Project"}, {"formula": "CrF3", "space_group": "R-3c", "share_of_atoms": 0.4, "formation_energy_eV_per_atom": -3.044, "structure_is_from": "the Materials Project"}], "energy_above_that_mixture_meV_per_atom": 100, "lower_form_from_a_second_start": {"space_group": "P-1", "cell": {"a": 6.037, "b": 6.724, "c": 7.758, "alpha": 75.64, "beta": 88.47, "gamma": 66.57}, "sites": [["Ag", "2i", 0.0734, 0.2804, 0.1865], ["Ag", "2i", 0.4189, 0.7044, 0.1131], ["Cr", "2i", 0.1781, 0.1455, 0.7137], ["F", "2i", 0.1369, 0.112, 0.956], ["F", "2i", 0.1438, 0.7472, 0.327], ["F", "2i", 0.1729, 0.428, 0.7009], ["F", "2i", 0.2033, 0.8497, 0.7467], ["F", "2i", 0.2382, 0.1646, 0.4875], ["F", "2i", 0.287, 0.458, 0.0694], ["F", "2i", 0.4966, 0.9666, 0.2143]]}}, "structure": {"cell": {"a": 11.504, "b": 6.344, "c": 8.237, "beta": 124.75}, "sites": [["Ag", "8f", 0.1951, 0.0732, 0.2901], ["Cr", "4e", 0, 0.639, 0.25], ["F", "4e", 0, 0.9683, 0.25], ["F", "8f", 0.1123, 0.2834, 0.6576], ["F", "8f", 0.1233, 0.4062, 0.3295], ["F", "8f", 0.1404, 0.2986, 0.0132]], "relaxed_in": "r²SCAN+U (U = 1 eV on Cr)", "before_relaxation": {"source": "a calculated one from the Alexandria database", "space_group": "C2/c", "cell": {"a": 11.69, "b": 6.457, "c": 8.717, "beta": 124.76}, "sites": [["Ag", "8f", 0.1921, 0.0745, 0.2884], ["Cr", "4e", 0, 0.6326, 0.25], ["F", "4e", 0, 0.9637, 0.25], ["F", "8f", 0.1219, 0.2809, 0.6741], ["F", "8f", 0.1245, 0.3986, 0.3249], ["F", "8f", 0.1332, 0.313, 0.0063]]}}, "notes_on_the_results": {"notes": ["Through its 7 F, Ag shares edges with 3 Ag and 2 Cr, and corners with 1 Ag and 3 Cr. Through its 7 F, Cr shares edges with 4 Ag, and corners with 6 Ag.", "Started from a learned potential's guess instead, DFT relaxes the crystal into another form, with space group P-1 and 13.95 Å³ per atom, which is 62 meV per atom lower, and which the energy above the hull doesn't count. That form is ferrimagnetic, with moments of up to 1.65 μB within atomic spheres.", "Neighbours in that form: Ag1 has 7 F at 2.13 to 2.69 Å. Ag2 has 6 F at 2.20 to 2.60 Å [1 more F at 2.92 Å]. Cr has 6 F at 1.77 to 1.89 Å [CrF₆ octahedron, angles 84 to 95°]. F1 and F3 have 1 Cr at 1.86 Å and 2 Ag (1 at 2.29 to 2.30 and 1 at 2.58 to 2.60 Å). F2, F4 and F5 have 1 Cr at 1.77 to 1.89 Å and 1 Ag at 2.17 to 2.38 Å (Cr–F–Ag 126 to 147°). F6 has 4 Ag (3 at 2.13 to 2.33 and 1 at 2.69 Å). F7 has 1 Cr at 1.85 Å and 2 Ag at 2.30 and 2.56 Å. The shortest Ag–Cr distance is 3.40 Å and Ag–Ag 3.42 Å.", "The other values and the later notes are of the crystal, and not of that form.", "Occupations of the d shells' natural orbitals, out of 1 for each spin, with U = 1 eV on Cr: Cr, majority 0.96, 0.95, 0.34, 0.33, 0.32 and minority 0.26, 0.25, 0.23, 0.13 × 2.", "The electrons with a U may settle in several states, and this is the lowest that a search found in this cell.", "The band gap is indirect, from a point near k = (0.67, 0, 0) to a point near k = (0.93, 0, −0.43). Both edges of the gap belong to the majority spin. The least direct gap within one spin lies at a point near k = (0.76, 0.02, −0.21). Here k is in the reciprocal axes of the conventional cell.", "The crystal has moments on Ag, which has no U, and in our tests on such compounds so narrow a gap in r²SCAN+U was typically a seventh of HSE06's."]}, "run_times": {"relaxation_and_ground_state": ["The learned potential PET-OMat, first guess at the structure, which DFT may not use (20 atoms): 10 s on 4 vCPUs (Intel Xeon).", "r²SCAN+U single point, 14 runs (20 atoms): from 12 s (3×3×3 k-mesh, spin-polarised, light settings) to 1.7 min (32 k-points, spin-polarised) on 4 vCPUs (AMD EPYC), summing to 7.3 min.", "r²SCAN+U single point, 129 runs: from 11 s (40 atoms, 12 k-points, spin-polarised, light settings) to 6.0 min (80 atoms, 96 k-points, spin-polarised) on 16 vCPUs (AMD EPYC), summing to 80 min.", "r²SCAN+U search for the lowest filling of the orbitals, 4 runs (20 atoms, spin-polarised, light settings): from 18 s (16 k-points) to 5.7 min (9 k-points) on 4 vCPUs (AMD EPYC), summing to 11 min.", "r²SCAN+U search for the lowest filling of the orbitals (40 atoms, 6 k-points, spin-polarised, light settings): 5.8 min on 16 vCPUs (AMD EPYC).", "r²SCAN+U single point (20 atoms, 32 k-points, spin-polarised): 3.4 min on 4 vCPUs (AMD EPYC).", "r²SCAN+U single point, 4 runs (20 atoms, spin-polarised, light settings): from 23 s (84 k-points) to 47 s (112 k-points) on 16 vCPUs (AMD EPYC), summing to 2.3 min.", "r²SCAN+U relaxation, 20 runs (spin-polarised): from 18 s (20 atoms, 64 k-points, 2 steps) to 6.5 min (40 atoms, 36 k-points, 25 steps) on 16 vCPUs (AMD EPYC), summing to 33 min.", "r²SCAN+U single point with band energies, 3 runs (20 atoms, 180 k-points, spin-polarised): from 25 s (bands at 52 k-points) to 36 s (bands at 159 k-points) on 16 vCPUs (AMD EPYC), summing to 89 s.", "Together these used 34 vCPU-hours."]}}